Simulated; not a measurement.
{"title": "A matched pair for the selective deposition of Mo: MoF₆, with SiMe₃(NMe₂) as the inhibitor, on TiN(100) and on Al₂O₃", "precursor": "MoF₆ [molybdenum hexafluoride]", "inhibitor": "SiMe₃(NMe₂) [(dimethylamino)trimethylsilane]", "co-reactant": "H₂ [hydrogen]", "series": ["Selective deposition: each precursor, after SiMe₃(NMe₂) [(dimethylamino)trimethylsilane], on two surfaces. The first is bare TiN(100), and the second is amorphous Al₂O₃ with 7.2 OH per nm²", "Selective deposition: MoF₆ [molybdenum hexafluoride], after each inhibitor, on two surfaces. The first is bare TiN(100), and the second is amorphous Al₂O₃ with 7.2 OH per nm²"], "method": "Plane-wave PAW DFT, on periodic slabs. Learned potentials quenched any glass and proposed the poses and paths, and r²SCAN+rVV10 refined the lowest, so it gives the structures, bond lengths and charges. The other functionals' energies are single points on those structures, with hybrids only where the slab has a gap. A lower pose or path may exist, and only a few sorts of first reaction were searched. On a layer those were up to three sorts at what is left of the surface, and one attack on the inhibitor.", "known_errors": "Such calculations failed our test of whether they predict a measured selectivity. A kinetic rule, which we fixed beforehand, turned their energies into a call of growth on one surface, on the other, or with no selectivity. It was right for 22 of 50 published cases (44%), where always saying “no selectivity” is right for 25. Of the 25 selective cases it got 6 and had 3 backwards, and it called 9 of the other 25 selective. Where all the functionals agreed it was right for 19 of 38. On 24 further cases it got 11, as does that same guess. This tests the slabs, the energies and that rule together, and says nothing of any one energy's accuracy. The simpler comparisons of rates that are given here weren't tested themselves, and neither they nor the methods' agreement should be read as a forecast of whether or where a film grows. Each surface is one small, ideal patch, which is taken to stay as it is. A rate is that of the most reactive site that was found, however scarce, so a face with few such sites can seem as reactive as one with many. Steps, grain boundaries, dirt, later reactions, the precursor's decomposition in the gas and the growth of nuclei are left out, so a ratio of first steps' rates isn't a film's selectivity. This method's transition states missed our check against measurements: r²SCAN+rVV10 put 18 of 19, mostly of small molecules on silicon and metals, lower against the gas than experiments do, and was off by 0.38 eV on average (76% of their mean size, or 3.7 decades in a rate at 250 °C), and rev-vdW-DF2 by 0.30 eV (59%). A second check judged r²SCAN+rVV10's mean errors by pass marks that we fixed beforehand. Its measurements are mostly of small molecules, and its desorptions mostly of weakly bound ones, near 200 K. The 55 free-energy barriers to desorption from metals were 22% off, mostly too high, which passes, but is no better than guessing one value for all (rev-vdW-DF2 was 30% off, mostly too low, and misses). Without Au and Ag r²SCAN+rVV10's error is 32%, which would miss. The 31 on bare oxides and graphite were 18% off, which passes (rev-vdW-DF2 was 29% off, and misses). The 20 prefactors of desorption were 1.5 decades off, mostly too high, which only just passes, but is no better than guessing one value for all. The 16 free-energy barriers to a first reaction on metals were 26% off, mostly too low, which misses (rev-vdW-DF2 was 26% off, mostly too low, and misses). The 14 free-energy barriers to a layer's decomposition on metals were 51% off, mostly too high, which misses, and is no better than guessing one value for all (rev-vdW-DF2 was 50% off, and misses). The worst was four times too high, in a perfect layer that left its fragments no free site, and 3 more layers gave no value. The 10 chances that a precursor reacts at a collision were 4.2 decades off, too high in 8, which misses, and is no better than guessing one value for all (rev-vdW-DF2 was 4.0 decades off, too high in 8, and misses). About half of those references are our estimates from the dose that saturates a face, whereas the calculation is for its best site. The 12 chances that H₂ or CH₄ reacts at a collision with a metal were 1.6 decades off, too high in 12, which passes (rev-vdW-DF2 was 1.0 decades off, too high in 10, and passes). The 43 full layers' densities were 27% off, which misses. On metals the outcome was right for 42 of 43 molecules that react on heating, and 18 of 27 that leave whole, which misses. Another 5 of its slowest cases hadn't ended. No rate was checked for a precursor of Mo, Ru or Hf, on a native oxide, or for any precursor on a layer. The Al₂O₃ slab isn't in its lowest form. The values here count from the slab as it was prepared, unless they say otherwise.", "definitions": "Energies are electronic ones, in eV, with no zero-point term. A binding energy, a top and a reaction energy count from the surface and the molecule apart, and are negative where they lie lower. A reaction's top is its highest saddle, or what stands in for one, and its products may lie higher still. Its barrier is that top above the whole molecule's bound state, as it's given. No barrier was searched between that state and the gas or a path's start, so the desorption barrier is taken as the binding's size. A reaction's values are those of the site where its path was followed, and its product may lie lower at another. A table of the fastest reaction's rates takes each method's own fastest at each temperature. But on a layer each reaction's way in from the gas was followed too, and gives the top where it's the harder step. A layer's loss counts from the intact layer, with any co-reactant apart. It's that of one of the better-held molecules, so a weaker one may go sooner, and the last ones later. A method that has no value for it is given r²SCAN+rVV10's in the fates. Those and the uptakes are a freshly dosed layer's, before any co-reactant. A star marks what is bound to the surface, and ·H a molecule or ligand that has taken up a hydrogen.", "rates": {"about": "Rates are by transition-state theory, from each named method's energies on r²SCAN+rVV10's structures, with a value for each temperature. The spread is the range of the methods' logarithms. rev-vdW-DF2 and optB88-vdW are close kin, so their agreement shows little. Gases are ideal, with their translation, rigid rotation, symmetry number and spin. Calculated vibrations are r²SCAN+rVV10's harmonic ones, of the whole molecule and of the surface's light atoms that it engages. A small imaginary one counts as real, and any under 50 cm⁻¹ is raised to that. Vibrations from the clean face are r²SCAN+rVV10's harmonic ones for the same sort of state without the inhibitor, so they leave out any entropy that crowding takes. Estimated vibrations come from a rule of ours, which turns a gas's rigid motions into soft vibrations and is fitted to calculated ones, so their prefactors are only typical ones. On 919 calculated states, most of them outside that fit, it misses the free energy's thermal part by 12% on average (about 13-fold in a rate at 280 °C), and by far more with bulky ligands, so it's shifted to match a like calculated state where there is one. Every site is taken to cover 0.2 nm², to match the calculated one, to ignore its neighbours and to trap each molecule that strikes it while it's empty. Desorption follows from that by detailed balance. “At once” marks a constant over kT/h, about 10¹³ s⁻¹, where this theory fails and no spread is given. A reaction's rate is how fast an unreacted site is converted for good, if that were its only reaction. A product can fall back until its by-product leaves, or until a further step uses it up, which is assumed to take a second. Only the time that a site spends unreacted is counted, so a rate can exceed that step's. A layer's group that leaves as a molecule counts as lost only once it's in the gas. An H atom that splits off an arriving molecule on a metal is assumed not to return. The rate includes the wait for a molecule, so it can't exceed the collisions, and methods that all reach that limit may still differ on the barrier. Tunnelling, other conformers and a weakly bound molecule's free gliding are left out, so the spread isn't the whole error. These are single steps on an ideal face, and not rates of growth.", "celsius": [250, 400, 550], "pressures_Pa": {"inhibitor": 100, "co-reactant": 100}}, "surfaces": {"TiN(100)": {"is": "bare TiN(100)", "work_function_eV": {"r²SCAN+rVV10": 2.79}}, "Al₂O₃": {"is": "amorphous Al₂O₃ with 7.2 OH per nm²", "note": "This is one patch of 1.1 nm² of one glass, whose sites differ from each other and from other patches'.", "slab's_band_edges_from_the_vacuum_eV": {"r²SCAN+rVV10": {"highest_filled": -6.72, "lowest_empty": -2.14}, "HSE06-D3(BJ)": {"highest_filled": -7.6, "lowest_empty": -1.92}}}}, "precursor_on_the_clean_surfaces": {"TiN(100)": {"cell": "1.16 nm², 104 atoms before the gas, 3×3 k-points and 570 eV", "whole_molecule": {"held_by": "4 bonds between its F and the face's Ti and 1 bond between its Mo and the face's N", "shortest_distances_Å": {"its F to the face's Ti": 1.97, "its Mo to the face's N": 2.38}, "its_most_stretched_bond": "Mo–F, by 14%", "bader_charge_of_the_bound_molecule_e": -1.62, "binding_energy_eV": {"r²SCAN+rVV10": -5.4, "rev-vdW-DF2": -4.06, "optB88-vdW": -4.42, "spread": "1.34 eV (25%)"}, "vibrations": "calculated", "desorption": {"log10_prefactor_per_second_at_400_C": 17.2, "log10_rate_constant_per_second": {"r²SCAN+rVV10": [-33.7, -22.3, -15.2], "rev-vdW-DF2": [-20.8, -12.3, -7.0], "optB88-vdW": [-24.2, -15.0, -9.1], "spread": [12.9, 8.2]}}}, "fastest_reaction_by_r²SCAN+rVV10_at_400_C": {"equation": "MoF₆ → MoF₅* + F*", "sort": "scission of its Mo–F bond", "lengths_at_its_top_Å": {"Mo–F, parting": 2.56}, "bader_charge_of_the_gas's_atoms_at_its_end_e": -2.02, "top_eV": {"rev-vdW-DF2": -3.62, "optB88-vdW": -3.96}, "reaction_energy_eV": {"r²SCAN+rVV10": -7.09, "rev-vdW-DF2": -5.76, "optB88-vdW": -6.13, "spread": "1.33 eV (19%)"}, "vibrations": "calculated", "log10_prefactor_per_second_at_400_C": 12.6}}}, "inhibitor_on_the_clean_surfaces": {"TiN(100)": {"cell": "1.16 nm², 104 atoms before the gas, 3×3 k-points and 510 eV", "whole_molecule": {"held_by": "1 bond between its N and the face's Ti", "shortest_distances_Å": {"its N to the face's Ti": 2.53}, "its_most_stretched_bond": "Si–N, by 3%", "bader_charge_of_the_bound_molecule_e": -0.07, "binding_energy_eV": {"r²SCAN+rVV10": -1.21, "rev-vdW-DF2": -0.98, "optB88-vdW": -1.16, "spread": "0.23 eV (19%)"}, "vibrations": "calculated", "desorption": {"log10_prefactor_per_second_at_400_C": 19.1, "log10_rate_constant_per_second": {"r²SCAN+rVV10": [8.7, 11.0, 12.5], "rev-vdW-DF2": [10.9, 12.7, "at once"], "optB88-vdW": [9.2, 11.4, 12.8], "spread": [2.2, 1.7, null]}}}, "fastest_reaction_by_r²SCAN+rVV10_at_400_C": {"equation": "SiMe₃(NMe₂) → C₅H₁₄NSi* + H*, by C–H scission, on the face's metal atoms", "doubts": ["Some of these results are doubtful; see the notes after them."], "sort": "scission of one of its C–H bonds on the face's metal atoms", "lengths_at_its_top_Å": {"C–H, parting": 1.67}, "bader_charge_of_the_gas's_atoms_at_its_end_e": -1.1, "barrier_eV": {"r²SCAN+rVV10": 1.55, "rev-vdW-DF2": 1.55, "optB88-vdW": 1.56, "spread": "0.01 eV (1%)"}, "top_eV": {"r²SCAN+rVV10": 0.33, "rev-vdW-DF2": 0.57, "optB88-vdW": 0.41, "spread": "0.24 eV (73%)"}, "vibrations": "calculated", "log10_prefactor_per_second_at_400_C": 12.4, "notes_on_the_results": {"doubts": ["By r²SCAN+rVV10 at 400 °C its H could return within a second, so its rate holds only if that H is carried off."]}}, "log10_rate_of_the_fastest_reaction_per_site_per_second": {"r²SCAN+rVV10": [-4.5, -3.9, -3.4], "rev-vdW-DF2": [-6.7, -5.6, -4.9], "optB88-vdW": [-5.1, -4.4, -3.9], "spread": [2.2, 1.7, 1.5]}, "other_reactions": [{"equation": "SiMe₃(NMe₂) → C₅H₁₄NSi* + H*, by C–H scission, with the H going to the face's N", "r²SCAN+rVV10": {"top_eV": -0.11}, "notes_on_the_results": {"doubts": ["At 400 °C its product mostly falls back."]}}, {"equation": "SiMe₃(NMe₂) → SiMe₃* + NMe₂*", "r²SCAN+rVV10": {"top_eV": 0.04}, "notes_on_the_results": {"doubts": ["At 400 °C its product mostly falls back."]}}]}, "Al₂O₃": {"cell": "1.11 nm², 111 atoms before the gas, 1×1 k-points and 540 eV", "whole_molecule": {"held_by": "1 bond between its N and the face's Al", "shortest_distances_Å": {"its N to the face's Al": 2.11}, "its_most_stretched_bond": "Si–N, by 6%", "bader_charge_of_the_bound_molecule_e": 0.01, "binding_energy_eV": {"r²SCAN+rVV10": -1.18, "rev-vdW-DF2": -1.04, "optB88-vdW": -1.27, "HSE06-D3(BJ)": -1.15, "ωB97M-V": -1.3, "spread": "0.26 eV (22%)"}, "vibrations": "calculated", "desorption": {"log10_prefactor_per_second_at_400_C": 19.9, "log10_rate_constant_per_second": {"r²SCAN+rVV10": [10.2, 12.4, "at once"], "rev-vdW-DF2": [11.6, "at once", "at once"], "optB88-vdW": [9.4, 11.7, 13.2], "HSE06-D3(BJ)": [10.5, 12.6, "at once"], "ωB97M-V": [9.1, 11.5, 13.0], "spread": [2.5, null, null]}}}, "fastest_reaction_by_r²SCAN+rVV10_at_400_C": {"equation": "O–H* + SiMe₃(NMe₂) → O–SiMe₃* + HNMe₂", "doubts": ["Some of these results are doubtful; see the notes after them."], "sort": "exchange of its NMe₂ with the face's O–H", "lengths_at_its_top_Å": {"O–H, parting": 1.99, "H–N, forming": 1.04, "Si–O, forming": 2.71}, "barrier_eV": {"r²SCAN+rVV10": 0.79, "rev-vdW-DF2": 0.74, "optB88-vdW": 0.76, "HSE06-D3(BJ)": 0.78, "ωB97M-V": 0.87, "spread": "0.13 eV (16%)"}, "top_eV": {"r²SCAN+rVV10": -0.39, "rev-vdW-DF2": -0.3, "optB88-vdW": -0.51, "HSE06-D3(BJ)": -0.37}, "reaction_energy_with_the_by_product_in_the_gas_eV": {"r²SCAN+rVV10": -1.04, "rev-vdW-DF2": -0.95, "optB88-vdW": -1.1, "HSE06-D3(BJ)": -1.12, "ωB97M-V": -1.07, "spread": "0.17 eV (16%)"}, "desorption_barrier_of_the_by_product_eV": {"r²SCAN+rVV10": 0.86, "rev-vdW-DF2": 0.82, "optB88-vdW": 0.94, "HSE06-D3(BJ)": 0.86, "ωB97M-V": 0.81, "spread": "0.13 eV (15%)"}, "vibrations": "calculated", "log10_prefactor_per_second_at_400_C": 13.1, "notes_on_the_results": {"doubts": ["Its saddle is very loose, or another motion's."]}}, "log10_rate_of_the_fastest_reaction_per_site_per_second": {"r²SCAN+rVV10": [0.5, 0.0, -0.3], "rev-vdW-DF2": [-0.4, -0.7, -0.9], "optB88-vdW": [1.6, 0.9, 0.4], "HSE06-D3(BJ)": [0.3, -0.2, -0.5], "ωB97M-V": [0.9, 0.3, -0.1], "spread": [2.0, 1.6, 1.3]}, "other_reactions": [{"equation": "SiMe₃(NMe₂) → SiMe₃* + NMe₂*", "r²SCAN+rVV10": {"top_eV": 0.2}, "notes_on_the_results": {"doubts": ["At 400 °C its product mostly falls back."]}}]}}, "inhibitor_layers": {"TiN(100)": {"form": "a layer of SiC₅H₁₄N from SiMe₃(NMe₂), held by C–Ti and N–Ti bonds (SiMe₃(NMe₂) → SiC₅H₁₄N* + ½ H₂)", "doubts": ["Some of these results are doubtful; see the notes after them."], "molecules_in_the_cell": 4, "molecules_per_nm2": 2.2, "height_Å": 5.5, "bonds_to_the_face": {"C–Ti": {"for_each_molecule": 1.0, "mean_Å": 2.22}, "N–Ti": {"for_each_molecule": 1.0, "mean_Å": 2.41}}, "share_of_the_face_hidden_from_above": 0.92, "widest_opening_from_above_Å": 1.5, "widest_opening_with_one_missing_Å": 5.3, "energy_of_adding_the_first_eV": {"rev-vdW-DF2": -0.67, "optB88-vdW": -0.88}, "notes_on_the_results": {"doubts": ["By r²SCAN+rVV10 this form wouldn't be taken up in 100 s at 100 Pa and then stay for a second, between 100 and 300 °C, so the layer may not form.", "The program warned of the cell with 1 molecule (density in vacuum).", "The program warned of the cell with 2 molecules (density in vacuum).", "The program warned of the cell with 3 molecules (density in vacuum).", "The program warned of the cell with 4 molecules (density in vacuum).", "The program warned of the cell with 5 molecules (density in vacuum).", "The program warned of the layer with a hole (density in vacuum)."]}}, "Al₂O₃": {"form": "a layer of SiC₃H₉ from SiMe₃(NMe₂), held by Si–O bonds, in place of some of the face's H (SiMe₃(NMe₂) + H* → SiC₃H₉* + C₂H₇N)", "molecules_in_the_cell": 3, "molecules_per_nm2": 2.7, "height_Å": 3.8, "bonds_to_the_face": {"Si–O": {"for_each_molecule": 1.0, "mean_Å": 1.63}}, "share_of_the_face_hidden_from_above": 0.8, "widest_opening_with_one_missing_Å": 4.5, "face's_protons_left_in_the_cell": {"O–H": 5}, "energy_of_adding_the_first_eV": {"r²SCAN+rVV10": -1.11, "rev-vdW-DF2": -0.98, "optB88-vdW": -1.13, "HSE06-D3(BJ)": -1.21, "ωB97M-V": -1.12, "spread": "0.23 eV (21%)"}, "loss_by_heat": {"equation": "C₃H₉OSi* + H* → C₃H₁₀OSi", "top_eV": {"r²SCAN+rVV10": 0.56, "rev-vdW-DF2": 0.49, "optB88-vdW": 0.5, "HSE06-D3(BJ)": 0.61, "ωB97M-V": 0.6, "spread": "0.12 eV (21%)"}, "reaction_energy_with_the_by_product_in_the_gas_eV": {"r²SCAN+rVV10": 1.61, "rev-vdW-DF2": 1.56, "optB88-vdW": 1.82, "HSE06-D3(BJ)": 1.65, "ωB97M-V": 1.65, "spread": "0.26 eV (16%)"}, "vibrations": "calculated", "log10_rate_per_molecule_per_second": {"r²SCAN+rVV10": [4.3, 7.5, 9.4], "rev-vdW-DF2": [4.7, 7.9, 9.7], "optB88-vdW": [2.3, 6.0, 8.3], "HSE06-D3(BJ)": [3.9, 7.2, 9.1], "ωB97M-V": [3.8, 7.2, 9.2], "spread": [2.4, 1.9, 1.4]}}, "loss_by_H₂": {"equation": "C₃H₉OSi* + H₂ → C₃H₁₀OSi + H*", "top_eV": {"r²SCAN+rVV10": 1.91, "rev-vdW-DF2": 1.88, "optB88-vdW": 1.98, "HSE06-D3(BJ)": 1.87, "ωB97M-V": 2.05, "spread": "0.18 eV (9%)"}, "reaction_energy_with_the_by_product_in_the_gas_eV": {"r²SCAN+rVV10": 2.01, "rev-vdW-DF2": 1.84, "optB88-vdW": 2.13, "HSE06-D3(BJ)": 1.99, "ωB97M-V": 2.03, "spread": "0.29 eV (14%)"}, "vibrations": "calculated", "log10_rate_per_molecule_per_second": {"r²SCAN+rVV10": [-15.1, -11.0, -8.3], "rev-vdW-DF2": [-14.9, -10.7, -8.1], "optB88-vdW": [-15.8, -11.5, -8.7], "HSE06-D3(BJ)": [-14.8, -10.7, -8.1], "ωB97M-V": [-16.5, -12.0, -9.2], "spread": [1.7, 1.3, 1.1]}}}}, "precursor_on_a_full_layer": {"TiN(100)": "It wasn't calculated, since this layer isn't shown to stay at any of these temperatures, by any of the methods.", "Al₂O₃": {"note": "These take the layer as given, though r²SCAN+rVV10 doesn't show it to stay at 250 or 400 or 550 °C.", "cell": "1.11 nm², with 147 atoms in the slab and its layer, 1×1 k-points and a cutoff of 570 eV", "doubts": ["Some of these results are doubtful; see the notes after them."], "not_searched": ["The products of exchange of its F with the face's O–H didn't keep their bonds as DFT relaxed them."], "whole_molecule": {"held_by": "hydrogen bonding of its F to the face's H", "shortest_distances_Å": {"its F to the face's H": 1.86}, "height_of_its_Mo_above_the_undisturbed_layer's_highest_heavy_atom_Å": -1.1, "bader_charge_of_the_bound_molecule_e": -0.15, "binding_energy_eV": {"r²SCAN+rVV10": -0.54, "rev-vdW-DF2": -0.35, "optB88-vdW": -0.63, "HSE06-D3(BJ)": -0.5, "spread": "0.28 eV (52%)"}, "vibrations": "estimated", "desorption": {"log10_prefactor_per_second_at_400_C": 15.3, "log10_rate_constant_per_second": {"r²SCAN+rVV10": [11.5, 12.4, 12.9], "rev-vdW-DF2": ["at once", "at once", "at once"], "optB88-vdW": [10.6, 11.7, 12.3], "HSE06-D3(BJ)": [11.8, 12.6, 13.1]}}}, "fastest_reaction_by_r²SCAN+rVV10_at_400_C": {"equation": "O–[C₃H₉Si]* + MoF₆ → O–MoF₅* + [C₃H₉Si]F, where the inhibitor's group is in square brackets", "sort": "an attack across the Si–O bond that anchors the inhibitor", "lengths_at_its_top_Å": {"Si–O, parting": 1.93, "Si–F, forming": 2.03, "Mo–O, forming": 1.95}, "barrier_eV": {"r²SCAN+rVV10": 0.88, "rev-vdW-DF2": 1.1, "optB88-vdW": 1.12, "HSE06-D3(BJ)": 1.22, "spread": "0.34 eV (39%)"}, "top_eV": {"r²SCAN+rVV10": 0.35, "rev-vdW-DF2": 0.74, "optB88-vdW": 0.49, "HSE06-D3(BJ)": 0.72, "spread": "0.39 eV (111%)"}, "reaction_energy_with_the_by_product_in_the_gas_eV": {"r²SCAN+rVV10": -1.27, "rev-vdW-DF2": -1.06, "optB88-vdW": -1.11, "HSE06-D3(BJ)": -1.25, "spread": "0.21 eV (17%)"}, "desorption_barrier_of_the_by_product_eV": "The products lie under 0.1 eV higher apart than where the path ended, which may be a strained state.", "vibrations": "calculated and estimated", "log10_prefactor_per_second_at_400_C": 10.3}, "log10_rate_of_the_fastest_reaction_per_site_per_second": {"r²SCAN+rVV10": [-5.4, -4.5, -3.8], "rev-vdW-DF2": [-9.2, -7.5, -6.3], "optB88-vdW": [-6.8, -5.6, -4.7], "HSE06-D3(BJ)": [-9.0, -7.3, -6.1], "spread": [3.8, 3.0, 2.5]}, "other_reactions": [{"equation": "MoF₆ → MoF₅* + F*", "doubts": ["Some of these results are doubtful; see the notes after them."], "r²SCAN+rVV10": {"top_eV": 1.66, "reaction_energy_eV": -0.27}, "notes_on_the_results": {"doubts": ["Other bonds changed too, or an inhibitor was pushed up, and the energies include that."]}}], "notes_on_the_results": {"doubts": ["D3's coefficients for Mo switch near these structures, by a step of about 0.11 eV for each such atom, so HSE06-D3(BJ)'s values are less sure."]}}}, "precursor_on_a_layer_with_one_molecule_missing": {"TiN(100)": "It wasn't calculated, since this layer isn't shown to stay at any of these temperatures, by any of the methods.", "Al₂O₃": {"note": "These take the layer as given, though r²SCAN+rVV10 doesn't show it to stay at 250 or 400 or 550 °C.", "cell": "1.11 nm², with 135 atoms in the slab and its layer, 1×1 k-points and a cutoff of 570 eV", "not_searched": ["The products of scission of its Mo–F bond didn't keep their bonds as DFT relaxed them."], "whole_molecule": {"held_by": "bonding of its Mo to the face's O and hydrogen bonding of its F to the face's H", "shortest_distances_Å": {"its F to the face's H": 1.69, "its Mo to the face's O": 2.14}, "height_of_its_Mo_above_the_undisturbed_layer's_highest_heavy_atom_Å": -1.4, "bader_charge_of_the_bound_molecule_e": -0.26, "binding_energy_eV": {"r²SCAN+rVV10": -1.03, "rev-vdW-DF2": -0.71, "optB88-vdW": -0.96, "HSE06-D3(BJ)": -0.92, "spread": "0.32 eV (31%)"}, "vibrations": "estimated", "desorption": {"log10_prefactor_per_second_at_400_C": 17.8, "log10_rate_constant_per_second": {"r²SCAN+rVV10": [8.2, 10.3, 11.7], "rev-vdW-DF2": [11.3, 12.7, "at once"], "optB88-vdW": [8.9, 10.9, 12.2], "HSE06-D3(BJ)": [9.3, 11.2, 12.4], "spread": [3.1, 2.4, null]}}}, "fastest_reaction_by_r²SCAN+rVV10_at_400_C": {"equation": "O–H* + MoF₆ → O–MoF₅* + HF", "sort": "exchange of its F with the face's O–H", "lengths_at_its_top_Å": {"O–H, parting": 1.22, "H–F, forming": 1.14, "Mo–O, forming": 1.91}, "barrier_eV": {"r²SCAN+rVV10": 0.66, "rev-vdW-DF2": 0.63, "optB88-vdW": 0.66, "HSE06-D3(BJ)": 0.71, "spread": "0.08 eV (12%)"}, "top_eV": {"r²SCAN+rVV10": -0.38, "rev-vdW-DF2": -0.08, "optB88-vdW": -0.3, "HSE06-D3(BJ)": -0.21, "spread": "0.30 eV (79%)"}, "reaction_energy_with_the_by_product_in_the_gas_eV": {"r²SCAN+rVV10": -1.13, "rev-vdW-DF2": -1.01, "optB88-vdW": -1.21, "HSE06-D3(BJ)": -1.36, "spread": "0.35 eV (31%)"}, "desorption_barrier_of_the_by_product_eV": {"r²SCAN+rVV10": 0.39, "rev-vdW-DF2": 0.33, "optB88-vdW": 0.38, "HSE06-D3(BJ)": 0.33, "spread": "0.06 eV (15%)"}, "vibrations": "calculated and from the clean face and estimated", "log10_prefactor_per_second_at_400_C": 13.2}, "log10_rate_of_the_fastest_reaction_per_site_per_second": {"r²SCAN+rVV10": [2.9, 2.1, 1.6], "rev-vdW-DF2": [0.1, -0.1, -0.2], "optB88-vdW": [2.2, 1.5, 1.1], "HSE06-D3(BJ)": [1.3, 0.8, 0.6], "spread": [2.8, 2.2, 1.8]}, "other_reactions": [{"equation": "O–[C₃H₉Si]* + MoF₆ → O–MoF₅* + [C₃H₉Si]F, where the inhibitor's group is in square brackets", "doubts": ["Some of these results are doubtful; see the notes after them."], "r²SCAN+rVV10": {"top_eV": 0.03, "reaction_energy_with_the_by_product_in_the_gas_eV": -1.21}, "notes_on_the_results": {"doubts": ["Its saddle wasn't followed down to the reactants and the products."]}}]}}, "comparison": {"about": "These are calculated steps on ideal slabs, and no forecast of whether or where a film grows, even where the methods agree. A rule that we built on such steps called 22 of 50 published cases of selective deposition rightly (44%), where always saying “no selectivity” gets 25. What follows comes from the same states as the rates above. The precursor's uptake is how often an empty site gains it for at least a second. Where the bound molecule stays that long, every collision is assumed to count, less any that a calculated saddle before that state turns back. Otherwise it's the collisions times the chance of its likeliest reaction that leaves its central atom there. It has a range where a product can fall back or carry that atom off, or where the whole molecule, if it ignored its neighbours, would fill most sites but leaves within a second, as the further step that uses that state up takes a second or no time. Where r²SCAN+rVV10 has a by-product leave within that second, its calculated exit is the further step, and gives no range. By our own criterion the inhibitor stays where a lone molecule takes the layer's form within 100 s at 100 Pa, and then can't return to the gas within a second. A form that loses an H to a metal, or an acidic one to a bare metallic nitride's N or a metal's adsorbed O (whose hop to the metal is assumed), stays instead unless it's over 0.2 eV uphill in free energy, with that H adsorbed or gone as H₂ at 0.1 Pa, and always where we lack the H's energy. The layer is then taken to be complete, unless heat removes one of its molecules, or takes one over the top of a scission on a metal (other than a β hydrogen's), within a second, which may only thin it, and the precursor then has no rate. Nor has it where a form that wouldn't last crosses such a top, or loses one of two fragments other than H, sooner than it returns to the gas. Otherwise, where no form stays the surface is taken to be clean, though a few molecules may still break there, and where only another form does, whose layer wasn't calculated, the precursor has no rate. A layer is full by our own cut-off on what a further molecule gains, and a missing molecule's site is as it was before the inhibitor came. Further bonds, cross-links and reactions of a molecule's leftover ligands are left out, and only a few sorts of loss were searched. A form that has given off a by-product is assumed not to return, though on a hydroxylated oxide it might, by taking a neighbouring OH's proton.", "the_inhibitor's_fate": {"TiN(100)": {"r²SCAN+rVV10": ["reacts too slowly to stay", "reacts too slowly to stay", "reacts too slowly to stay"], "rev-vdW-DF2": ["reacts too slowly to stay", "doesn't stay", "doesn't stay"], "optB88-vdW": ["reacts too slowly to stay", "reacts too slowly to stay", "doesn't stay"]}, "Al₂O₃": {"r²SCAN+rVV10": ["thins or decomposes", "thins or decomposes", "thins or decomposes"], "rev-vdW-DF2": ["thins or decomposes", "thins or decomposes", "thins or decomposes"], "optB88-vdW": ["thins or decomposes", "thins or decomposes", "thins or decomposes"], "HSE06-D3(BJ)": ["thins or decomposes", "thins or decomposes", "thins or decomposes"], "ωB97M-V": ["thins or decomposes", "thins or decomposes", "thins or decomposes"]}}, "log10_of_the_precursor's_uptake_on_TiN(100)_over_that_on_Al₂O₃": {"without the inhibitor": {"r²SCAN+rVV10": [0.0, 0.0, 0.3], "rev-vdW-DF2": [1.1, 2.0, 2.7], "optB88-vdW": [0.1, 0.7, 1.5], "spread": [1.1, 2.0, 2.4]}}, "at_400_C": {"the inhibitor": "By r²SCAN+rVV10, on TiN(100) the inhibitor reacts too slowly to stay, and on Al₂O₃ it thins or decomposes. On TiN(100) the inhibitor would react in about 10^3.9 s, so a longer dose or a slightly lower barrier would leave some of it. On Al₂O₃ heat removes a better-held molecule of the layer in about 10^-8 s (C₃H₉OSi* + H* → C₃H₁₀OSi, +1.6 eV). What that leaves can differ from the calculated gap.", "without the inhibitor": "By r²SCAN+rVV10, on TiN(100) the precursor binds by 5.4 eV and stays, and is assumed to be taken up at every collision, which is an upper limit, as any barrier on its way in is left out. On Al₂O₃ the precursor is taken up by reacting (MoF₆ → MoF₅* + F*, with one of the face's O pulled off it and onto the Mo in the product's settled form, so that the unit has no bond to the face), at very roughly 10^4 s⁻¹. On Al₂O₃ the top is approximate, so the rate is rough. On Al₂O₃ part of that reaction's way has no calculated top, so the rate may be too high. Its calculated uptake is within tenfold on the two by r²SCAN+rVV10 and optB88-vdW, but at least tenfold faster on TiN(100) by rev-vdW-DF2. It's over 1 s⁻¹ on both by all 3 methods."}}, "run_times": {"about": "Measured hours of all the calculations that this pair draws on, most of which other records share. A card is a GPU.", "programs": ["dft", "dft", "PET-MAD-S 1.6.0", "simple-dftd3 1.7"], "r²SCAN+rVV10": {"core_hours": 806.66}, "rev-vdW-DF2": {"core_hours": 62.79}, "optB88-vdW": {"core_hours": 70.03}, "HSE06-D3(BJ)": {"core_hours": 11.56, "card_hours": 0.23}, "ωB97M-V": {"core_hours": 26.28, "card_hours": 0.22}, "searches, and other runs": {"core_hours": 535.29, "card_hours": 0.28}}}